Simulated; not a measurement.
{"formula": "Ca4PdPt2Ag", "space_group": "R-3m", "property": "relaxed structure and formation energy", "method": {"name": "r²SCAN", "program": "our DFT code", "known_error": "On alloys and other crystals with few anions or none in our tests, it missed measured formation enthalpies by 0.05 eV per atom and volumes by 1.5% on average. Its competing phases and elements may have used any of our builds. Put on one zero, their energies agreed within 0.13 meV per atom in nine of ten, but about one magnetic run in fifty ended in another state."}, "notes": ["A learned potential took the relaxation's first steps, and DFT finished it. No distortion of lower symmetry was looked for, except any that an order of spins or orbitals brings, so the crystal may be unstable against one.", "The values with spin–orbit coupling rest on a further run, with no atom moved. All the others leave it out. In our tests on six compounds, our DFT code and VASP differed by 0.01 eV per atom on average in the coupling's effect on the formation energy.", "The hull is built from a list of measured and predicted phases of these elements, in the same method. Most of those were relaxed by a learned potential and then loosely by DFT, which in a few left the potential's cell as it was.", "In our tests the cohesive energies of 22 transition metals missed by 0.4 eV per atom on average, and a compound carries its elements' errors in proportion.", "The states at the Fermi level are averaged over about 0.1 eV.", "A label such as Ca1 counts that element's sites, in the structure's order.", "Our list of phases has no other structure of this formula, so none was compared."], "values": {"formation_energy_eV_per_atom": -0.739, "energy_above_hull_meV_per_atom": 28, "cohesive_energy_eV_per_atom": 4.07, "band_gap_eV": 0.0, "states_at_fermi_level_per_eV_per_atom": 0.26, "unenhanced_sommerfeld_coefficient_mJ_per_K2_per_mol_of_atoms": 0.61, "density_g_per_cm3": 7.28, "volume_Å3_per_atom": 21.8, "magnetic_order": "none", "formation_energy_with_spin_orbit_eV_per_atom": -0.705, "band_gap_with_spin_orbit_eV": 0.0, "states_at_fermi_level_with_spin_orbit_per_eV_per_atom": 0.28, "dimensions_of_bonding": 3, "is_polar": false, "nearest_neighbours_Å": {"Ca–Pd": 2.98, "Ca–Pt": 3.01, "Ca–Ag": 3.07}, "neighbours": {"Ca1": "1 Pd at 2.98 Å, 4 Pt (3 at 3.01 and 1 at 3.08 Å), 3 Ag at 3.07 Å and 6 Ca (3 at 3.52 and 3 at 3.60 Å)", "Ca2": "4 Pt (1 at 3.02 and 3 at 3.09 Å), 3 Pd at 3.03 Å, 1 Ag at 3.11 Å and 6 Ca (3 at 3.45 and 3 at 3.52 Å)", "Pd": "8 Ca (2 at 2.98 and 6 at 3.03 Å) and 6 Pt at 3.54 Å", "Pt": "8 Ca at 3.01 to 3.09 Å, 3 Ag at 3.50 Å and 3 Pd at 3.54 Å", "Ag": "8 Ca (6 at 3.07 and 2 at 3.11 Å) and 6 Pt at 3.50 Å"}, "lowest_mixture_of_other_formulas": [{"formula": "Ca3Pt2", "space_group": "R-3", "share_of_atoms": 0.417, "formation_energy_eV_per_atom": -0.911, "structure_is_from": "the Materials Project"}, {"formula": "Ca2Pd2Ag", "space_group": "Immm", "share_of_atoms": 0.312, "formation_energy_eV_per_atom": -0.609, "structure_is_from": "the Materials Project"}, {"formula": "Ca2PtAg", "space_group": "P2_1/m", "share_of_atoms": 0.167, "formation_energy_eV_per_atom": -0.675, "structure_is_from": "Alexandria"}, {"formula": "Ca2Pt2Ag", "space_group": "Immm", "share_of_atoms": 0.104, "formation_energy_eV_per_atom": -0.82, "structure_is_by_analogy": true}], "energy_above_that_mixture_meV_per_atom": 28}, "structure": {"cell": {"a": 4.978, "c": 24.38}, "sites": [["Ca", "6c", 0, 0, 0.1222], ["Ca", "6c", 0, 0, 0.3723], ["Pd", "3a", 0, 0, 0], ["Pt", "6c", 0, 0, 0.2483], ["Ag", "3b", 0, 0, 0.5]], "relaxed_in": "r²SCAN", "before_relaxation": {"source": "a calculated one from the Alexandria database", "space_group": "R-3m", "cell": {"a": 5.016, "c": 24.58}, "sites": [["Ca", "6c", 0, 0, 0.1221], ["Ca", "6c", 0, 0, 0.3723], ["Pd", "3a", 0, 0, 0], ["Pt", "6c", 0, 0, 0.2483], ["Ag", "3b", 0, 0, 0.5]]}}, "notes_on_the_results": {"notes": ["The formation energy is relative to fcc Ca, fcc Pd (ferromagnetic in r²SCAN, unlike the real metal; the moments lower that metal by about 10 meV per Pd atom), fcc Pt and fcc Ag.", "No lower state came from starting with parallel spins."]}, "run_times": {"relaxation_and_ground_state": ["The learned potential PET-MAD, first guess at the structure, which DFT may not use (8 atoms): 12 s on 4 vCPUs (AMD EPYC).", "Our DFT code, r²SCAN single point, 5 runs (8 atoms): from 8 s (196 k-points, light settings) to 12 s (196 k-points, spin-polarised, light settings) on 4 vCPUs (AMD EPYC), summing to 52 s.", "Our DFT code, r²SCAN relaxation (8 atoms, 256 k-points, 4 steps): 7 s on 16 vCPUs (AMD EPYC).", "Our DFT code, r²SCAN single point with band energies (8 atoms, 256 k-points, bands at 150 k-points): 11 s on 16 vCPUs (AMD EPYC).", "Our DFT code, r²SCAN single point with density of states (8 atoms, 108 k-points, 864-point k-mesh for the density of states): 21 s on 4 vCPUs (AMD EPYC).", "Our DFT code, r²SCAN+SOC single point with density of states (8 atoms, 108 k-points, 864-point k-mesh for the density of states): 17 s on 16 vCPUs (AMD EPYC).", "Together these used 15 vCPU-minutes."]}}